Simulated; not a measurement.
{"title": "Solution and diffusion of F in amorphous Ta₃₆Si₁₄N₅₀", "host": "amorphous Ta₃₆Si₁₄N₅₀", "guest": "F", "method": "Plane-wave PAW DFT in VASP 6.6.1, as means over periodic cells of 100 to 120 atoms that learned potentials quenched. The learned potential PET-MAD-S 1.6 mapped the guest's sites and hops. r²SCAN chose among them, and relaxed the lowest site and the highest saddle. PBEsol and RPBE are single points on those structures, scaled to their own volumes of the host, and may themselves prefer others. The searches, relaxations and vibrations used 400 eV, the k-point (¼, ¼, ¼), Gaussian smearing of 0.15 eV and, for most elements, cheaper PAW files. The final single points used 500 eV, a shifted 2×2×2 mesh and smearing of 0.1 eV, extrapolated to none, with the files N_GW_new, F_GW_new, Si, Ta_pv. Atoms were moved without spin. r²SCAN's final run was repeated from starting moments for the glass alone, and for another structure if that or a rough test of its own gained over 0.01 eV. The lower counts, and the other methods have no spin. r²SCAN favours moments, so a few μB in a cell needn't mean that the real glass is magnetic. The potential's own forces on the glass alone were subtracted from it, and we added weak springs against the glass's rearrangements, which it puts too low. Sites and tops were ranked by DFT's single points, less the potential's estimate of their further relaxation, and it also chose the steps of DFT's relaxations. The highest saddle was converged on DFT's forces, has a negative curvature along its mode, and was relaxed to both sides. The energies of the other sites and tops are r²SCAN's single points at structures that the potential relaxed, and so are too high, and can lie over the converged saddle. The chain's neighbours and jumps are all the potential's, and its sample of places is spread evenly over the potential's ranking.", "lab_check": "This sort of case hasn't been checked against measurements. For H in metallic glasses, the same calculation mostly gave barriers that were too high, by 30 to 80%, and too low a D.", "known_errors": "Six cells with H, O or F were repeated in r²SCAN in four ways: on a 3×3×3 mesh, at 600 eV with more exact PAW files, relaxed on the final settings, and in a second program (our DFT code). The activation energy of diffusion moved by at most 0.08 eV or 6%, and the solution energy by at most 0.03 eV or 14% for H, and 0.11 eV or 3% for O and F. The search can err by more. A harder map, from another seed, changed neither energy in three cells with H. In six with O or F it left the solution energy alone, and changed the activation energy by −7 to +3%, or once by −13% through a fall of the glass's own. In three with Cl it moved the solution energy by −0.9 to +0.2 eV (up to 70%), and the activation energy by −8 to +39%. Relaxing four more sites in DFT gave a lower total energy in 2 of 12 cells with O or F, by 8 and 24% of the activation energy, perhaps through falls of the glass's own. No other guest had these tests. They came before a further search, with the guest in each host atom's place, which a cell names if it had it. Between the cells of one glass, the activation energy of diffusion has a standard deviation of about 15%. The solution energy's is 0.06 eV for H in alloys and 0.2 eV in nitrides and carbides (of a typical 0.4 eV), 0.2 to 0.3 eV for N, O and F (about 10%), 0.3 to 0.4 eV for B, C and Cl (35 to 50%), and 0.2, 0.45 and 0.7 eV for He, S and Ar (about 20%). Br's is 0.7 eV, as large as its typical value. A smaller difference between two hosts may be chance.", "the_host": {"cells": "3 periodic cells with no surface, chosen from four or five for a low energy and no strong Bragg peak, though so small a cell can be partly ordered or demixed. Learned potentials quenched them from the melt (NEP89, under 1 GPa, at about 500 K/ps; PET-MAD-S 1.6 at about 200 K/ps), with springs to keep hot anions from pairing. The learned PET-MAD-S 1.6 annealed each briefly and kept whichever of 320 or more local disturbances, swaps of unlike atoms among them, lowered it, and r²SCAN relaxed it to about zero stress, in our DFT code, which also gave its density and modulus. Such a glass can still settle further, and a deposited film can be more porous, less pure or crystalline.", "atoms_in_a_cell": {"N": 56, "Si": 16, "Ta": 40}, "density_g_cm3": 10.23, "rough_bulk_modulus_GPa": 190.0, "N_within_2.2_Å_of_a_Si_by_cell": [2.3, 2.4, 2.4]}, "definitions": "The guest is one added, neutral atom in a cell of fixed size. No atom is taken out, so a slow reaction with the film could end lower. Its solution energy is that of the lowest site found, over the glass and one atom's share of F₂ gas, in the same method. The activation energy of permeation is that of the highest saddle on the lowest chain of hops found that repeats without end, in whichever direction is easiest, from the same zero, and can be negative. That of diffusion is the difference of the two. Both are for a dilute guest that has found the lowest site, with no pores, surfaces or other guests, and none of the three includes vibrations. A chain restores the glass once in each period, so any easier way that leaves it changed, as by trading places with its atoms, is missed. Sites at which the potential shows that the glass has had a fall of its own aren't used. Where DFT still finds that the glass's moves at the site or the saddle lower it without the guest, that energy counts from the lower glass. The guest's own damage can hide such a fall, and none is taken out of the total energies of the chain and the other places. Vibrations are the guest's own, harmonic, with the host held, and at the saddle the two highest count. All three can be real there, since the unstable mode also moves the host. A zero-point term is to be added to its energy. D can be off by several orders of magnitude, and by most when cold. It's the chain's mean squared jump times the quantum harmonic rate from the lowest site over the highest saddle, with no tunnelling, no other sites filled and no other saddles. Its mean over the cells is geometric. A partial volume comes from the rise in pressure and the host's rough bulk modulus, and so does the estimated change at a relaxed volume, which isn't included in any value. Neighbours are at most 15% farther than the nearest atom, or 28% once each distance is divided by the sum of the two covalent radii. atoms_near gives the x, y and z from the guest, in Å, of the atoms within 3.4 Å. Charges are Bader's.", "means_over_the_cells": {"solution_energy_eV": {"r²SCAN": -4.13, "PBEsol": -3.82, "RPBE": -3.45}, "activation_energy_of_permeation_eV": {"r²SCAN": -1.36, "PBEsol": -1.37, "RPBE": -0.85}, "activation_energy_of_diffusion_eV": {"r²SCAN": 2.76, "PBEsol": 2.45, "RPBE": 2.61}, "zero-point_terms_eV": {"r²SCAN": {"solution_energy": 0.03, "activation_energy_of_permeation": 0.02, "activation_energy_of_diffusion": 0.0}}, "log10_of_D_in_m²_per_s": {"25 °C": {"r²SCAN": -53.5, "PBEsol": -48.2, "RPBE": -50.9, "spread": 5.3}, "100 °C": {"r²SCAN": -44.1, "PBEsol": -39.9, "RPBE": -42.0, "spread": 4.3}, "400 °C": {"r²SCAN": -27.5, "PBEsol": -25.1, "RPBE": -26.3, "spread": 2.4}}, "log10_of_the_ideal_gas's_pressure_in_bar_that_half_fills_the_lowest_site": {"25 °C": {"r²SCAN": -130.2, "PBEsol": -119.8, "RPBE": -107.5, "spread": 22.7}, "100 °C": {"r²SCAN": -102.3, "PBEsol": -93.9, "RPBE": -84.2, "spread": 18.1}, "400 °C": {"r²SCAN": -52.9, "PBEsol": -48.3, "RPBE": -42.9, "spread": 10.0}}}, "methods_agree_on_the_sign_of": {"solution_energy": true, "activation_energy_of_permeation": true}, "methods'_spread_as_a_%_of_the_activation_energy_of_diffusion": 11, "by_cell": {"cell 1": {"search": "On the potential, 220 starts, 100 shakes of the lower sites and 233 rough paths gave sites at 68 places over 1 Å apart, and 35 saddles. No saddles were found to join 9 of the paths that were refined, which count by their highest points. In its further search for the lowest site, 1451 starts had the guest in a host atom's place, and that atom in a hole beside it.", "solution_energy_eV": {"r²SCAN": -4.24, "PBEsol": -3.91, "RPBE": -3.48}, "activation_energy_of_permeation_eV": {"r²SCAN": -1.59, "PBEsol": -1.64, "RPBE": -1.06}, "activation_energy_of_diffusion_eV": {"r²SCAN": 2.65, "PBEsol": 2.27, "RPBE": 2.43}, "r²SCAN": {"lowest_site": {"neighbours_Å": "Ta 2.07, Ta 2.09", "charge_e": -0.75, "cell's_moment_μB": {"with_the_guest": 0.0, "glass_alone": 0.0}, "wavenumbers_per_cm": "327, 411, 432", "partial_volume_Å³": 4.5, "estimated_change_at_a_relaxed_volume_eV": -0.04, "host's_largest_move_Å": "N 0.22", "without_the_guest": "the glass relaxes back", "atoms_near": "Ta -2.05 -0.19 -0.12; Ta 0.19 1.20 -1.70; N 1.38 -0.79 -1.91; N 0.58 0.13 2.42; N 0.47 2.45 0.31; N -1.36 -1.72 -1.31; N -1.84 1.51 1.36; Si -1.08 0.41 2.53; Ta 1.83 1.46 1.66; N -1.91 -1.03 2.07; N 2.97 1.26 -0.09; Si 2.10 -2.26 -1.21; Ta -0.33 -1.36 -3.03"}, "highest_saddle": {"neighbours_Å": "Si 1.88, Ta 2.07", "charge_e": -0.85, "cell's_moment_μB": {"with_the_guest": 0.0, "glass_alone": 0.0}, "wavenumbers_per_cm": "81, 407, 553", "partial_volume_Å³": 0.5, "estimated_change_at_a_relaxed_volume_eV": 0.0, "host's_largest_move_Å": "N 0.67", "without_the_guest": "the glass relaxes to another state, at +0.09 eV on the searches' settings", "atoms_near": "Si -1.22 -1.42 0.19; Ta 1.52 -0.13 1.41; Si -1.15 1.07 -1.48; N 0.61 -1.97 0.65; N -2.20 -0.13 -0.60; N 0.22 2.07 -1.02; N 0.38 1.51 1.94; N -0.40 0.09 -2.74; N -1.56 -1.88 1.83; Ta 0.70 2.98 0.63; N 3.09 -0.87 0.13"}, "total_energies_over_the_lowest_site's_on_the_searches'_settings_eV": {"an_even_sample_of_the_places": [["2 Ta", 0.39], ["2 Ta", 1.25], ["1 Ta", 1.57], ["1 N, 2 Ta", 1.66], ["1 N, 3 Ta", 1.65], ["2 N, 2 Ta", 2.11], ["3 N, 3 Ta", 2.17], ["3 N, 1 Si, 3 Ta", 2.82], ["5 Ta", 2.93], ["1 Si, 3 Ta", 4.42]], "one_period_of_the_chain": [{"from": "1 Ta", "site_eV": 0.85, "jump_Å": 3.7, "through": "2 N, 2 Si, 1 Ta", "converged_saddle_eV": 2.64}, {"from": "1 N, 2 Ta", "site_eV": 1.66, "jump_Å": 1.6, "saddle": "none on the potential"}, {"from": "1 Ta", "site_eV": 1.48, "jump_Å": 2.6, "through": "1 Ta", "top_eV": 1.65}, {"from": "1 N, 3 Ta", "site_eV": 1.31, "jump_Å": 1.6, "through": "1 N, 3 Ta", "top_eV": 1.62}, {"from": "1 Si, 1 Ta", "site_eV": 1.01, "jump_Å": 2.4, "through": "5 N, 3 Ta", "top_eV": 2.07}, {"from": "1 N, 3 Ta", "site_eV": 1.65, "jump_Å": 2.2, "through": "3 N, 4 Ta", "top_eV": 2.58}, {"from": "3 N, 5 Ta", "site_eV": 1.45, "jump_Å": 2.2, "through": "3 N, 3 Ta", "top_eV": 2.81}, {"from": "1 N, 2 Ta", "site_eV": 1.99, "jump_Å": 2.1, "through": "1 N, 2 Ta", "top_eV": 2.53}, {"from": "1 N, 1 Si, 2 Ta", "site_eV": 2.49, "jump_Å": 1.7, "saddle": "none on the potential"}, {"from": "1 Si, 2 Ta", "site_eV": 1.88, "jump_Å": 0.7, "through": "1 N, 1 Si, 2 Ta", "top_eV": 1.6}, {"from": "1 N, 2 Ta", "site_eV": 1.54, "jump_Å": 1.3, "through": "2 N, 4 Ta", "top_eV": 1.54}, {"from": "3 N, 3 Ta", "site_eV": 1.36, "jump_Å": 1.7, "through": "2 N, 2 Ta", "top_eV": 2.39}, {"from": "3 N, 3 Ta", "site_eV": 1.87, "jump_Å": 0.9, "saddle": "none on the potential"}, {"from": "1 N, 4 Ta", "site_eV": 1.75, "jump_Å": 2.4, "through": "1 N, 2 Ta", "top_eV": 2.4}, {"from": "2 Ta", "site_eV": 0.39, "jump_Å": 0.2, "through": "2 Ta", "top_eV": 0.91}, {"from": "2 Ta", "site_eV": 0.61, "jump_Å": 3.8, "through": "2 N, 1 Ta", "rough_path's_top_eV": 1.95}, {"from": "2 Ta", "site_eV": 1.43, "jump_Å": 0.4, "through": "2 Ta", "top_eV": 1.42}, {"from": "2 Ta", "site_eV": 1.25, "jump_Å": 1.3, "through": "2 N, 3 Ta", "top_eV": 1.22}]}}}, "cell 2": {"search": "On the potential, 220 starts, 100 shakes of the lower sites and 314 rough paths gave sites at 81 places over 1 Å apart, and 28 saddles. No saddles were found to join 6 of the paths that were refined, which count by their highest points. Of its 122 minima, 8 weren't used, as the glass there had made a move that, on the potential, also lowers it without the guest. In its further search for the lowest site, 1438 starts had the guest in a host atom's place, and that atom in a hole beside it.", "solution_energy_eV": {"r²SCAN": -3.87, "PBEsol": -3.51, "RPBE": -3.18}, "activation_energy_of_permeation_eV": {"r²SCAN": -1.26, "PBEsol": -1.35, "RPBE": -0.83}, "activation_energy_of_diffusion_eV": {"r²SCAN": 2.61, "PBEsol": 2.16, "RPBE": 2.36}, "r²SCAN": {"lowest_site": {"neighbours_Å": "Ta 2.22, Ta 2.35, Ta 2.40, Ta 2.56", "charge_e": -0.82, "cell's_moment_μB": {"with_the_guest": 0.0, "glass_alone": 0.0}, "wavenumbers_per_cm": "223, 255, 347", "partial_volume_Å³": 6.1, "estimated_change_at_a_relaxed_volume_eV": -0.04, "host's_largest_move_Å": "N 2.55", "without_the_guest": "the glass relaxes to another state, at +1.04 eV on the searches' settings", "atoms_near": "Ta -0.75 2.04 -0.46; Ta 1.80 -0.83 1.27; Ta -1.27 -1.70 1.12; Ta 1.07 -0.31 -2.31; N 0.04 -0.46 2.56; N 2.38 -1.02 -0.70; N -1.98 -1.60 -0.96; N -0.97 0.57 -2.48; N 1.00 1.87 -1.73; Si -2.32 0.00 -1.56; N 0.60 -2.72 0.85; N -2.60 1.31 -0.39; N -0.13 2.80 1.18; N -2.48 -0.40 1.90; N 2.66 1.06 1.50; N 0.14 -2.08 -2.62"}, "highest_saddle": {"neighbours_Å": "Si 2.05, Ta 2.23, Ta 2.23, N 2.27, Ta 2.57", "charge_e": -0.87, "cell's_moment_μB": {"with_the_guest": 0.0, "glass_alone": 0.0}, "wavenumbers_per_cm": "107i, 296, 421", "partial_volume_Å³": 4.5, "estimated_change_at_a_relaxed_volume_eV": -0.02, "host's_largest_move_Å": "Si 0.59", "without_the_guest": "the glass relaxes back", "atoms_near": "Si 0.92 1.19 -1.39; Ta -2.09 -0.70 -0.28; Ta 1.18 -1.89 -0.11; N -0.73 -1.88 1.03; Si -0.35 2.47 0.06; N -1.93 1.61 0.01; Ta 1.42 0.81 1.98; N 2.46 -0.64 1.07; N -1.91 -0.54 -2.29; N 0.12 0.85 -2.92; N -0.31 0.71 3.18; Ta -0.03 -1.38 -2.99; Ta 3.20 0.60 -0.51"}, "total_energies_over_the_lowest_site's_on_the_searches'_settings_eV": {"an_even_sample_of_the_places": [["1 Si, 1 Ta", 0.85], ["1 N, 1 Si, 2 Ta", 1.28], ["3 Ta", 1.45], ["4 Ta", 1.72], ["2 N, 4 Ta", 2.06], ["5 N, 3 Ta", 2.06], ["2 N, 4 Ta", 3.0], ["1 Si, 2 Ta", 3.03], ["2 N, 3 Ta", 2.96], ["1 N, 3 Ta", 3.82]], "one_period_of_the_chain": [{"from": "1 Si, 3 Ta", "site_eV": 2.36, "jump_Å": 3.3, "through": "1 N, 1 Si, 3 Ta", "converged_saddle_eV": 2.6}, {"from": "1 Si, 1 Ta", "site_eV": 0.44, "jump_Å": 0.2, "through": "1 Si, 1 Ta", "top_eV": 1.12}, {"from": "1 Si, 1 Ta", "site_eV": 1.22, "jump_Å": 1.2, "through": "1 Si, 2 Ta", "top_eV": 1.47}, {"from": "2 Ta", "site_eV": 1.32, "jump_Å": 0.3, "through": "2 Ta", "top_eV": 1.35}, {"from": "2 Ta", "site_eV": 1.36, "jump_Å": 1.0, "through": "2 Ta", "top_eV": 1.87}, {"from": "1 N, 3 Ta", "site_eV": 1.57, "jump_Å": 1.5, "through": "2 Ta", "top_eV": 1.75}, {"from": "1 N, 3 Ta", "site_eV": 1.51, "jump_Å": 2.3, "through": "3 N, 1 Si, 2 Ta", "top_eV": 2.1}, {"from": "1 Si, 2 Ta", "site_eV": 1.44, "jump_Å": 2.6, "through": "2 N, 1 Si, 2 Ta", "top_eV": 2.63}, {"from": "1 Si, 2 Ta", "site_eV": 2.12, "jump_Å": 2.3, "through": "1 Si, 2 Ta", "top_eV": 2.71}, {"from": "1 Si, 1 Ta", "site_eV": 0.85, "jump_Å": 0.7, "through": "1 Si, 1 Ta", "top_eV": 2.08}, {"from": "1 Si, 1 Ta", "site_eV": 1.99, "jump_Å": 0.1, "through": "1 Si, 1 Ta", "top_eV": 2.04}, {"from": "1 Si, 2 Ta", "site_eV": 2.05, "jump_Å": 1.6, "through": "1 Si, 2 Ta", "top_eV": 2.31}, {"from": "3 Ta", "site_eV": 1.45, "jump_Å": 0.1, "saddle": "none on the potential"}, {"from": "3 Ta", "site_eV": 1.7, "jump_Å": 0.2, "through": "1 N, 3 Ta", "top_eV": 1.72}, {"from": "1 N, 3 Ta", "site_eV": 1.63, "jump_Å": 0.5, "through": "1 N, 3 Ta", "top_eV": 1.96}, {"from": "1 N, 3 Ta", "site_eV": 1.78, "jump_Å": 0.3, "through": "1 N, 3 Ta", "rough_path's_top_eV": 2.02}, {"from": "1 N, 3 Ta", "site_eV": 2.02, "jump_Å": 2.1, "through": "2 N, 4 Ta", "top_eV": 2.53}, {"from": "3 N, 4 Ta", "site_eV": 2.33, "jump_Å": 1.6, "through": "2 N, 3 Ta", "top_eV": 2.56}]}}}, "cell 3": {"search": "On the potential, 220 starts, 100 shakes of the lower sites and 264 rough paths gave sites at 68 places over 1 Å apart, and 37 saddles. No saddles were found to join 5 of the paths that were refined, which count by their highest points. In its further search for the lowest site, 1439 starts had the guest in a host atom's place, and that atom in a hole beside it.", "solution_energy_eV": {"r²SCAN": -4.27, "PBEsol": -4.03, "RPBE": -3.7}, "activation_energy_of_permeation_eV": {"r²SCAN": -1.24, "PBEsol": -1.12, "RPBE": -0.66}, "activation_energy_of_diffusion_eV": {"r²SCAN": 3.03, "PBEsol": 2.91, "RPBE": 3.04}, "r²SCAN": {"lowest_site": {"neighbours_Å": "Ta 2.14, Ta 2.21", "charge_e": -0.79, "cell's_moment_μB": {"with_the_guest": 0.0, "glass_alone": 0.0}, "wavenumbers_per_cm": "237, 289, 364", "partial_volume_Å³": 11.2, "estimated_change_at_a_relaxed_volume_eV": -0.09, "host's_largest_move_Å": "N 2.53", "without_the_guest": "the glass relaxes to another state, at -0.13 eV on the searches' settings", "atoms_near": "Ta -1.81 -0.54 -1.01; Ta 0.04 1.95 -1.04; N -2.00 1.55 -0.46; N 1.13 0.80 -2.30; N -0.47 -1.51 -2.19; Ta 1.52 -1.27 -2.19; N 1.15 -0.51 2.70; Si -1.44 -2.62 0.54; Ta 2.09 -1.61 1.53; N -1.46 -1.76 2.05; N 2.69 -1.46 -0.46; N -1.40 1.04 2.71; Si -2.40 -0.36 2.36"}, "highest_saddle": {"neighbours_Å": "Ta 2.05, Si 2.09, Ta 2.09, N 2.27, N 2.31, Ta 2.55", "charge_e": -0.85, "cell's_moment_μB": {"with_the_guest": 0.0, "glass_alone": 0.0}, "wavenumbers_per_cm": "126i, 373, 607", "partial_volume_Å³": 7.5, "estimated_change_at_a_relaxed_volume_eV": -0.05, "host's_largest_move_Å": "Ta 0.24", "without_the_guest": "the glass relaxes back", "atoms_near": "Ta 1.80 0.98 0.10; Si 0.44 -1.93 0.66; Ta -1.66 -0.97 -0.81; N -1.71 1.29 -0.75; N 1.87 -0.88 1.05; Ta -0.68 2.28 0.91; N 0.89 1.47 -2.02; Si -0.83 1.31 -2.22; N 1.05 1.69 1.89; N -0.86 -0.34 -2.73; Ta -1.69 -1.20 2.21; Ta 1.18 -0.63 -2.78; N -2.98 -0.78 0.66; N 2.78 -0.55 -1.43; N -2.11 1.17 2.11; N -0.02 -2.50 2.22"}, "total_energies_over_the_lowest_site's_on_the_searches'_settings_eV": {"an_even_sample_of_the_places": [["1 Si, 1 Ta", 0.85], ["1 N, 1 Ta", 1.73], ["2 N, 3 Ta", 1.89], ["1 N, 4 Ta", 2.36], ["2 Ta", 2.16], ["1 Si, 3 Ta", 2.92], ["2 N, 3 Ta", 3.57], ["1 Si, 2 Ta", 3.0], ["1 N, 4 Ta", 3.72], ["1 N, 3 Ta", 4.42]], "one_period_of_the_chain": [{"from": "4 N, 1 Si, 4 Ta", "site_eV": 2.73, "jump_Å": 2.1, "through": "1 N, 1 Si, 2 Ta", "converged_saddle_eV": 3.15}, {"from": "1 N, 1 Si, 3 Ta", "site_eV": 2.63, "jump_Å": 0.7, "through": "3 N, 1 Si, 3 Ta", "top_eV": 3.1}, {"from": "4 N, 2 Si, 3 Ta", "site_eV": 2.88, "jump_Å": 0.9, "through": "1 N, 4 Ta", "top_eV": 2.96}, {"from": "2 Ta", "site_eV": 2.74, "jump_Å": 2.0, "through": "1 N, 1 Si, 2 Ta", "top_eV": 3.11}, {"from": "3 Ta", "site_eV": 1.93, "jump_Å": 2.0, "through": "2 Ta", "top_eV": 2.12}, {"from": "3 Ta", "site_eV": 2.06, "jump_Å": 3.0, "through": "1 Si, 3 Ta", "top_eV": 2.9}, {"from": "1 Si, 3 Ta", "site_eV": 2.43, "jump_Å": 1.9, "through": "1 N, 3 Ta", "top_eV": 2.69}, {"from": "1 N, 4 Ta", "site_eV": 2.36, "jump_Å": 1.4, "through": "1 N, 3 Ta", "top_eV": 2.46}, {"from": "1 N, 1 Si, 3 Ta", "site_eV": 2.4, "jump_Å": 2.0, "through": "1 N, 1 Si, 3 Ta", "top_eV": 2.67}, {"from": "1 Si, 1 Ta", "site_eV": 0.85, "jump_Å": 0.0, "through": "1 Si, 1 Ta", "top_eV": 1.04}, {"from": "1 Si, 1 Ta", "site_eV": 1.12, "jump_Å": 1.0, "saddle": "none on the potential"}, {"from": "2 N, 1 Si, 2 Ta", "site_eV": 1.98, "jump_Å": 2.9, "through": "3 N, 3 Ta", "top_eV": 2.54}, {"from": "1 Si, 2 Ta", "site_eV": 2.0, "jump_Å": 2.6, "through": "1 Si, 3 Ta", "rough_path's_top_eV": 2.73}, {"from": "1 N, 1 Si, 3 Ta", "site_eV": 2.27, "jump_Å": 2.6, "through": "2 Ta", "top_eV": 2.96}, {"from": "1 N, 3 Ta", "site_eV": 1.41, "jump_Å": 1.3, "through": "3 N, 4 Ta", "top_eV": 3.07}, {"from": "4 N, 4 Ta", "site_eV": 2.91, "jump_Å": 2.2, "through": "3 N, 3 Ta", "top_eV": 3.07}, {"from": "1 N, 3 Ta", "site_eV": 0.9, "jump_Å": 0.2, "through": "3 Ta", "top_eV": 0.79}, {"from": "2 Ta", "site_eV": 0.61, "jump_Å": 0.0, "through": "2 Ta", "top_eV": 0.52}, {"from": "2 Ta", "site_eV": 0.36, "jump_Å": 2.9, "through": "2 N, 1 Si, 4 Ta", "rough_path's_top_eV": 2.61}]}}}}, "doubts": ["Some of these results are doubtful; see the notes after them."], "notes_on_the_results": {"doubts": ["In cell 2, the guest at another site set off a fall of the glass's own, of 1.24 eV in r²SCAN on the searches' settings, so this cell isn't fully settled. Counted from that lower glass, the site was less deep. That glass's own saddles weren't calculated, so the activation energies are unsure by about as much as the fall.", "In cell 2, at the lowest site one of the host's N atoms has moved 2.5 Å, to another place. The search can miss lower sites of that sort, and the way to this one wasn't calculated.", "In cell 3, at the lowest site one of the host's N atoms has moved 2.5 Å, to another place. The search can miss lower sites of that sort, and the way to this one wasn't calculated."]}, "run_times": ["r²SCAN relaxation of the glass alone, in VASP, 3 runs (112 atoms): 391 to 497 s each on 16 vCPUs (AMD EPYC).", "a map of the guest's sites and hops on the learned potential PET-MAD-S 1.6, 3 runs (113 atoms): 3,479 to 5,353 s each on 32 vCPUs (AMD EPYC, Intel Xeon).", "r²SCAN single points, relaxations and vibrations at the guest's sites, in VASP, 8 runs (113 atoms): 225 to 1,745 s each on 32 vCPUs (AMD EPYC, Intel Xeon).", "final r²SCAN single point without spin, in VASP, 14 runs (112 to 113 atoms): 561 to 986 s each on 32 vCPUs (AMD EPYC, Intel Xeon).", "final r²SCAN single point with spin, in VASP, 3 runs (112 atoms): 1,306 to 1,982 s each on 32 vCPUs (AMD EPYC, Intel Xeon).", "r²SCAN single points with and without spin, in VASP, 11 runs (112 to 113 atoms): 332 to 582 s each on 16 vCPUs (AMD EPYC, Intel Xeon).", "final PBEsol single point without spin, in VASP, 14 runs (112 to 113 atoms): 235 to 449 s each on 32 vCPUs (AMD EPYC, Intel Xeon).", "final RPBE single point without spin, in VASP, 14 runs (112 to 113 atoms): 288 to 522 s each on 32 vCPUs (AMD EPYC, Intel Xeon).", "r²SCAN relaxation of the glass with its guest taken out, in VASP, 23 runs (112 atoms): 396 to 2,160 s each on 16 vCPUs (AMD EPYC, Intel Xeon).", "r²SCAN single points, saddles and vibrations along the guest's chains of hops, in VASP, 3 runs (113 atoms): 4,258 to 18,659 s each on 32 vCPUs (AMD EPYC, Intel Xeon).", "the guest in the host's atoms' places, on the learned potential PET-MAD-S 1.6, 3 runs (113 atoms): 1,948 to 2,418 s each on 32 vCPUs (Intel Xeon).", "r²SCAN single points of the guest's gas or crystal, in VASP (2 atoms): 250 s on 16 vCPUs (Intel Xeon).", "PBEsol single points of the guest's gas or crystal, in VASP (2 atoms): 228 s on 16 vCPUs (AMD EPYC).", "RPBE single points of the guest's gas or crystal, in VASP (2 atoms): 241 s on 16 vCPUs (AMD EPYC)."]}